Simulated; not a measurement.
{"material": "amorphous As₁₆Se₇₈Te₆", "family": "selector and phase-change alloys", "design": {"base": "Se", "second": "As", "second_percent": 16, "third": "Te", "third_percent": 6, "fourth": null, "fourth_percent": 0}, "nominal_atomic_percent": {"As": 16.0, "Se": 78.0, "Te": 6.0}, "method": "One cell of this glass, which learned potentials quenched from the melt and DFT then relaxed. One cell's values scatter about the glass's. The melts were cooled under a load, which was chosen to bring six trial glasses near their measured densities. So fast a quench leaves more disorder than a real glass has, and the composition may really crystallise or unmix. VASP then calculated the cells in r²SCAN+rVV10 at one k-point, without spin. A cell counts as relaxed if no force is over 0.15 eV/Å. A learned potential proposes how the ions follow a strain or a field, and directions in which it slides are pinned. That can leave one cell's modulus a fifth too high. The moduli are Voigt's averages, an upper bound. Neighbours are counted within 0.4 Å of the sum of their covalent radii but not across four-membered rings, and their means are over the atoms. The mean bond length averages each kind of bond's median. The formation energy is from the elements' crystals and molecules, whose runs had their own cutoff and k-meshes, with no correction. The electrons' responses are plain r²SCAN's. The spectrum is of independent electrons on a finer mesh, with the empty bands raised by HSE06's shift. Tauc's line is fitted where α is 100,000 to 400,000 per cm. The index is at 1550 nm, from that spectrum alone. The index leaves out the defects' absorption, below the Tauc gap or under 0.25 eV in r²SCAN. A nearly gapless cell's index can be a fifth from the others'.", "check_against_measurements": {"summary": "Against measurements on chalcogenide films and glasses, this method's mean error, and its root-mean-square error in a change, were: density 3% low and 4% (32 cases, and 1 with no value); Young's modulus 14% low and 20% (32 cases); index 7% high and 11% (18 cases); dielectric constant κ 4% high and 24% (8 cases, and 2 with no value); Tauc gap 22% low and 29% (27 cases). Over amorphous materials of all sorts, they were 1% high and 2% for 50 bond lengths, and 1% high and 13% for 53 coordination numbers. Between like materials the Tauc gap did no better than predicting no change. There were too few cases to judge dielectric constant κ. No formation energy or thermal conductivity was compared.", "properties": {"density": {"bar": "met", "least_change_taken_as_resolved": "10%"}, "Young's modulus": {"bar": "missed, with an error in a change of 20%, against a bar of 13% and 44% for predicting no change", "least_change_taken_as_resolved": "22%"}, "refractive index": {"bar": "missed, with an error in a change of 11%, against a bar of 3.5% and 22% for predicting no change", "least_change_taken_as_resolved": "13%"}, "mean bond length": {"bar": "missed, with an error in a change of 2.7% among films, against a bar of 2% and 22% for predicting no change", "least_change_taken_as_resolved": "4%"}, "mean coordination number": {"bar": "missed, with an error in a change of 13% (15% among films), against a bar of 10% and 69% for predicting no change", "least_change_taken_as_resolved": "17%"}}, "failed": {"Tauc gap, between like materials": "an error in a change of 29%, against a bar of 9% and 24% for predicting no change"}}, "atoms_in_the_cell": {"As": 16, "Se": 78, "Te": 6}, "density_g_per_cm3": 4.452, "youngs_modulus_gpa": 12.494, "mean_coordination": 2.14, "mean_bond_length_angstrom": 2.414, "formation_energy_ev_per_atom": 0.042, "refractive_index": 2.859, "tauc_gap_ev": 1.353, "bulk_modulus_gpa": 12.258, "shear_modulus_gpa": 4.696, "hse06_gap_between_levels_at_gamma_ev": 0.364, "failures": ["It gave no response to a field. Its gap in r²SCAN is under 0.25 eV, which is too narrow for a finite field."], "structure_from_the_learned_potential": {"cubic_cell_side_angstrom": 14.482, "positions_angstrom": {"As": [[1.64, 5.356, 9.847], [8.299, 12.972, 0.724], [10.767, 11.457, 5.708], [5.277, 0.13, 1.88], [6.449, 8.152, 3.264], [4.231, 9.0, 5.851], [13.227, 14.228, 13.418], [14.196, 4.072, 7.228], [10.696, 8.52, 7.569], [10.018, 6.299, 3.555], [5.782, 11.88, 12.638], [0.555, 2.44, 14.191], [5.055, 13.489, 5.14], [5.618, 2.539, 11.396], [12.98, 8.431, 1.733], [7.47, 4.573, 5.437]], "Se": [[5.433, 12.26, 3.166], [12.641, 7.723, 13.951], [2.67, 8.448, 10.702], [9.471, 4.082, 4.234], [3.907, 2.088, 13.019], [9.795, 1.474, 12.602], [7.033, 8.649, 14.173], [4.537, 11.11, 0.054], [10.192, 7.97, 9.917], [11.642, 9.471, 4.777], [11.526, 10.361, 1.807], [1.613, 9.414, 12.496], [12.705, 10.59, 11.006], [10.451, 12.986, 14.034], [14.088, 6.658, 10.028], [13.1, 4.33, 3.889], [12.737, 13.266, 2.422], [8.404, 13.783, 5.012], [5.835, 4.619, 3.577], [4.994, 1.184, 4.025], [7.317, 2.242, 6.106], [11.104, 10.765, 13.939], [0.816, 0.655, 12.538], [8.738, 7.607, 6.433], [7.87, 9.391, 1.816], [5.136, 4.753, 10.466], [6.919, 13.461, 8.002], [5.047, 6.998, 7.029], [11.033, 0.884, 10.626], [8.586, 0.75, 1.549], [4.985, 8.275, 11.244], [2.992, 3.583, 5.549], [13.274, 6.262, 7.841], [6.867, 13.873, 13.486], [9.949, 10.739, 7.915], [1.838, 5.119, 12.237], [1.5, 7.731, 14.251], [2.664, 13.129, 5.454], [11.064, 2.628, 7.082], [12.232, 6.356, 4.696], [10.425, 7.058, 14.361], [0.789, 9.251, 1.404], [4.273, 8.521, 2.31], [9.969, 13.321, 10.278], [14.293, 12.933, 0.737], [10.575, 5.287, 1.407], [13.356, 0.932, 3.283], [3.021, 12.872, 14.045], [7.663, 13.83, 10.22], [14.221, 4.284, 12.898], [7.055, 6.059, 2.196], [13.834, 4.958, 1.774], [0.112, 10.971, 4.324], [7.327, 3.458, 14.096], [13.118, 12.17, 8.104], [8.648, 11.495, 4.539], [13.646, 9.976, 8.825], [12.788, 1.817, 0.224], [5.615, 11.559, 8.273], [2.908, 14.31, 1.444], [14.402, 12.03, 11.594], [4.036, 13.971, 10.611], [4.118, 1.709, 9.657], [10.262, 5.624, 9.555], [2.339, 11.42, 3.843], [1.608, 5.283, 6.292], [1.746, 5.136, 2.069], [3.11, 7.694, 4.186], [5.271, 6.238, 12.336], [11.781, 0.325, 6.663], [2.342, 9.52, 7.264], [9.857, 0.308, 3.492], [3.491, 12.551, 8.873], [13.816, 0.544, 5.569], [8.923, 2.354, 7.89], [0.521, 3.284, 9.31], [10.419, 3.705, 12.751], [7.685, 10.354, 12.742]], "Te": [[5.121, 2.953, 0.653], [2.212, 2.919, 3.134], [7.026, 7.793, 8.362], [8.61, 4.831, 11.315], [0.179, 8.982, 6.02], [0.205, 13.631, 9.462]]}}, "structure_relaxed_by_dft": {"cubic_cell_side_angstrom": 14.471, "positions_angstrom": {"As": [[1.63, 5.399, 9.827], [8.398, 13.079, 0.714], [10.833, 11.448, 5.732], [5.472, 13.768, 2.143], [6.405, 8.185, 3.232], [4.242, 8.842, 5.913], [13.299, 14.253, 13.532], [14.281, 4.004, 7.104], [10.657, 8.502, 7.538], [9.99, 6.287, 3.461], [5.923, 11.915, 12.73], [0.426, 2.61, 14.219], [4.701, 13.59, 5.439], [5.53, 2.402, 11.341], [13.165, 8.656, 1.75], [7.523, 4.511, 5.429]], "Se": [[5.257, 11.952, 3.778], [12.86, 7.768, 13.989], [2.935, 8.716, 10.531], [9.44, 4.037, 4.081], [3.955, 2.457, 13.171], [9.659, 1.638, 12.788], [7.204, 8.616, 14.038], [4.879, 11.226, 0.344], [10.158, 7.899, 9.86], [11.66, 9.432, 4.791], [11.52, 10.436, 1.787], [2.084, 9.916, 12.316], [12.836, 10.558, 11.035], [10.572, 13.136, 14.06], [13.96, 6.494, 9.966], [12.985, 4.26, 3.85], [12.788, 13.371, 2.544], [8.344, 13.646, 5.0], [5.8, 4.604, 3.641], [5.054, 1.0, 3.864], [7.347, 2.169, 6.072], [11.29, 10.923, 13.894], [0.86, 0.765, 12.668], [8.686, 7.67, 6.367], [7.886, 9.349, 1.763], [5.179, 4.539, 10.148], [6.656, 13.424, 8.029], [5.001, 6.899, 7.187], [10.639, 0.965, 10.694], [8.688, 0.83, 1.657], [5.134, 8.054, 11.195], [2.941, 3.291, 5.304], [13.35, 6.225, 7.714], [6.963, 13.973, 13.438], [10.059, 10.766, 7.959], [1.688, 5.172, 12.227], [1.632, 8.19, 13.962], [2.325, 13.25, 5.434], [11.003, 2.64, 7.215], [12.188, 6.342, 4.593], [10.598, 7.188, 14.32], [0.971, 9.506, 1.308], [4.208, 8.619, 2.339], [9.751, 13.305, 10.315], [14.414, 13.086, 0.916], [10.541, 5.329, 1.279], [13.355, 1.035, 3.473], [3.004, 12.543, 14.253], [7.42, 13.72, 10.266], [14.018, 4.291, 12.743], [6.943, 6.05, 2.213], [13.78, 4.914, 1.748], [14.425, 10.888, 4.217], [7.514, 3.533, 14.085], [13.79, 11.881, 7.651], [8.711, 11.368, 4.559], [13.685, 9.834, 8.956], [12.698, 1.834, 0.293], [5.329, 11.528, 8.34], [3.217, 14.223, 1.491], [14.47, 12.25, 11.325], [3.599, 13.817, 10.775], [3.762, 1.59, 9.921], [10.261, 5.565, 9.346], [2.17, 11.473, 3.83], [1.766, 5.112, 6.109], [1.628, 5.379, 2.13], [3.18, 7.562, 4.186], [4.858, 5.92, 12.077], [11.742, 0.353, 6.809], [2.265, 9.448, 7.183], [9.878, 0.252, 3.614], [3.222, 12.524, 8.892], [13.814, 0.559, 5.741], [8.823, 2.322, 7.937], [0.666, 3.257, 9.164], [10.482, 3.811, 12.624], [7.91, 10.47, 12.84]], "Te": [[5.525, 2.667, 0.723], [2.49, 3.086, 2.683], [7.049, 7.804, 8.374], [8.623, 4.77, 11.068], [0.092, 8.904, 5.943], [13.456, 13.692, 9.419]]}}, "run_times": ["melt and quench on a learned NEP in LAMMPS, and an anneal on PET-MAD-S 1.6, 6 runs (100 atoms): 822 to 1,142 s each on 4 vCPUs (AMD EPYC, Intel Xeon).", "r²SCAN+rVV10 relaxation in VASP, 6 runs (100 atoms): 973 to 2,792 s each on 16 vCPUs (AMD EPYC, Intel Xeon).", "r²SCAN response to a field in VASP (100 atoms): 1,213 s on 16 vCPUs (Intel Xeon).", "r²SCAN+rVV10 force constants in VASP (100 atoms): 662 s on 16 vCPUs (AMD EPYC).", "r²SCAN+rVV10 elastic constants in VASP, 5 runs (100 atoms): 999 to 1,402 s each on 16 vCPUs (AMD EPYC, Intel Xeon).", "HSE06 levels in VASP, 3 runs (100 atoms): 263 to 316 s each on 16 vCPUs (AMD EPYC, Intel Xeon).", "r²SCAN optical spectrum in VASP, 3 runs (100 atoms): 518 to 651 s each on 16 vCPUs (AMD EPYC).", "r²SCAN response to a field in VASP, with no result, 2 runs: 87 to 88 s each on 16 vCPUs (AMD EPYC, Intel Xeon)."]}